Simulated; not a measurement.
{"step": "Al(CH3CH(CH2)CH3)2(CH3O)* → Al(CH3CH(CH2)CH3)(CH3O)* + CH3CH(CH2)CH3*", "abbreviations": {"CH3CH(CH2)CH3": "isobutyl, C4H9"}, "face": "Al₃Ta(110)", "about": "Part of a network of reactions for the thermal atomic layer deposition of Al3Ta on itself. The slab was cut from the crystal at rev-vdW-DF2's lattice (a = 3.846, c = 8.550 Å), and is 8.1 Å thick, with its lowest 57% of atoms held and Al outermost. In rev-vdW-DF2 it had the lowest surface energy of 23 endings of 9 low-index faces that aren't polar, each in its smallest cell, at chemical potentials midway between those of the film's equilibria with its two neighbouring solids. In rev-vdW-DF2's tests of this slab with Cl, CO and an adatom, a finer k-mesh than the energies' moved an energy of adsorption by up to 0.01 eV (0.7%), a wider cell (where the site was the same) by 0.01 eV (0.6%), and more held layers by 0.04 eV (2.3%), where the percentages are of those energies' mean size.", "method": "Plane-wave PAW DFT in our DFT code. rev-vdW-DF2 made the structures and vibrations, from starts that learned potentials proposed, and r²SCAN+rVV10, optB88-vdW and RPBE are single points on those structures. optB88-vdW is close kin to rev-vdW-DF2, so their agreement shows little, and RPBE has no dispersion, so it binds large fragments too weakly. A star marks what is adsorbed. Each fragment is alone in its cell on a clean face, where a film that grows is crowded and rough. Energies are electronic, with no zero-point energy unless they say so. The slab is Al88Ta24, with its lowest 64 atoms held, in a cell of 1.86 nm² by 27.5 Å, with a dipole correction. Its k-mesh is 2×2 shifted for structures and 3×3 shifted for energies, which are extrapolated from a Gaussian smearing of 0.2 eV. Each energy had a search for lower electronic states. rev-vdW-DF2's also tested for a magnet, and the other methods have spin only where it found one. Wavenumbers are with the slab held still, so by the reduced mass the stretch of a bond to one of its atoms is too low, by up to about half where that atom is much the lighter. Reactants and products are each at their lowest found, and apart, from runs that aren't among those timed here. Free molecules and solids were relaxed in rev-vdW-DF2 too, in cells and meshes of their own, and each method has one cutoff for them and the slab. Atoms count as bonded within 1.22 times the sum of their covalent radii plus 0.1 Å, and hollows of different stacking aren't told apart.", "search": "The learned potential PET-MAD began 18 scans and 40 guesses with the bonds half made, and refined the lowest, which it also tried at 24 other places. Another learned potential climbed from 32 copies of the lowest tops. A second search began from a low pose of Al(CH3CH(CH2)CH3)2(CH3O)* that DFT had relaxed, and DFT also tried pulling that apart. DFT tried 4 of the lowest paths, and a lower one may exist. Moves between sites and conformers are taken to be faster than the step. One calculator jumped between all these structures, which is the likely cause of any warning on its trajectory's energy.", "known_errors": ["Against 15 barriers of small molecules on Ru, Rh, Ir and NiAl, derived from measurements (three are those of functionals that match molecular beams, one of them RPBE), the mean absolute error was 0.41 eV (46% of the mean size) in rev-vdW-DF2, 0.50 (55%) in r²SCAN+rVV10, 0.35 (39%) in optB88-vdW and 0.16 (18%) in RPBE. On average rev-vdW-DF2 put the 7 from the gas 0.56 eV (77%) too low, the 5 splittings on the surface 0.29 eV (31%) too low and the 3 recombinations 0.28 eV (22%) too high. In rev-vdW-DF2, 29 differences between them of over 0.2 eV (0.87 on average) were 58% off, and 86% had the right sign. So rev-vdW-DF2 missed our pass mark (0.2 eV and 25%, with differences under 50% off and 85% right in sign). RPBE met it. Trends between faces are barely tested. No measured case had a halogen, a precursor or a large ligand, or was on Mo or a silicide.", "In all 26 whole reactions that were checked against tabulated enthalpies (of metal halides, carbonyls and RuO₄), all four methods put the way from the gaseous precursor to the film too far uphill, by a mean 1.6 to 1.9 eV a molecule (47% to 57% of the mean size). Their spread doesn't show this error, and how it's shared among the steps is unknown.", "A random 162 steps were searched again on PET-MAD alone, about three times as hard and from another seed. In rev-vdW-DF2 its top was over 0.1 eV lower (about 14% of a typical barrier) in 24, and that much higher in 11. Only 10 of the lower ones were converged saddles that lead to the products, and those were at most 0.5 eV lower.", "As a test of the program alone, VASP made r²SCAN+rVV10 single points on the same structures for 1099 steps of smaller fragments without spin. Its barriers differed from our DFT code's by a mean 0.004 eV (0.6% of their mean size), and by at most 0.03."], "outcome": "The top is a saddle that was converged on DFT's forces, with a negative curvature along its mode. DFT relaxations from its two sides gave the structures before and after it. Those could stop at 0.05 eV/Å, so either may be a shelf and no true minimum.", "top_above_the_reactants_eV": {"rev-vdW-DF2": 0.13, "r²SCAN+rVV10": 0.13, "optB88-vdW": 0.14, "RPBE": 0.16, "range": "0.03 eV, 21% of their mean size (0.01 eV without RPBE)"}, "top_above_the_free_molecule_eV": {"rev-vdW-DF2": -2.21, "r²SCAN+rVV10": -2.42, "optB88-vdW": -2.26, "RPBE": -0.58, "range": "1.84 eV, 99% of their mean size (0.21 eV without RPBE)", "signs": "agree"}, "reaction_energy_eV": {"rev-vdW-DF2": 0.2, "r²SCAN+rVV10": 0.3, "optB88-vdW": 0.21, "RPBE": -0.1, "range": "0.40 eV, 198% of their mean size (0.10 eV without RPBE)", "signs": "differ, but only by RPBE's"}, "rates": {"about": "By transition-state theory, at kT/h over the highest in free energy of the top and the two sides, with no tunnelling, diffusion or count of equivalent paths. Where two fragments meet, a constant is per site, and is to be multiplied by both coverages. The adsorbate's atoms vibrate harmonically on a rigid slab, with imaginary modes and those under 50 cm⁻¹ raised to that, which understates the entropy of what is loosely bound.", "°C": [200, 300, 400], "forward": {"rev-vdW-DF2_zero_point_change_to_the_top_eV": 0.02, "rev-vdW-DF2_prefactor_over_the_top_at_300_°C_per_s": "5.7e+11", "log10_rate_constant_per_s": {"rev-vdW-DF2": [10.2, 10.4, 10.6], "r²SCAN+rVV10": [10.2, 10.5, 10.7], "optB88-vdW": [10.1, 10.4, 10.6], "RPBE": [9.8, 10.2, 10.4], "range": [0.4, 0.3, 0.3], "range_without_RPBE": [0.1, 0.1, 0.1]}}, "backward": {"rev-vdW-DF2_zero_point_change_to_the_top_eV": 0.03, "rev-vdW-DF2_prefactor_over_the_top_at_300_°C_per_s": "8.2e+10", "log10_rate_constant_per_s": {"rev-vdW-DF2": [11.4, 11.3, 11.2], "r²SCAN+rVV10": [12.4, 12.2, 11.9], "optB88-vdW": [11.5, 11.3, 11.3], "RPBE": [7.9, 8.4, 8.7], "range": [4.5, 3.8, 3.2], "range_without_RPBE": [1.0, 0.9, 0.7]}}, "from_the_gas": {"about": "Of an ideal gas that is trapped at every collision, and then either leaves or takes this step, on 15 sites a nm².", "collisions_per_site_and_s_at_10_Pa": [6200.0, 5600.0, 5200.0], "log10_chance_per_collision": {"rev-vdW-DF2": [0.0, 0.0, 0.0], "r²SCAN+rVV10": [0.0, 0.0, 0.0], "optB88-vdW": [0.0, 0.0, 0.0], "RPBE": [-2.0, -2.9, -3.5], "range": [2.0, 2.9, 3.5], "range_without_RPBE": [0.0, 0.0, 0.0]}}}, "in_rev-vdW-DF2": {"apart": {"Al(CH3CH(CH2)CH3)2(CH3O)*": "Al to 2 Al and 1 Ta; C to 1 Al; O to 1 Al", "Al(CH3CH(CH2)CH3)(CH3O)*": "Al to 3 Al and 1 Ta; O to 1 Al", "CH3CH(CH2)CH3*": "C to 1 Al"}, "along_the_path": {"before": {"eV_against_the_top_on_the_structures_mesh": -0.01, "parting_Al1–C2_Å": 2.26, "bonded": "Al to 3 Al and 1 Ta; C to 1 Al; O to 1 Al"}, "top": {"eV_against_the_top_on_the_structures_mesh": 0.0, "parting_Al1–C2_Å": 2.45, "bonded": "Al to 4 Al and 1 Ta; C to 1 Al; O to 1 Al"}, "after": {"eV_against_the_top_on_the_structures_mesh": -0.07, "parting_Al1–C2_Å": 3.2, "bonded": "Al to 4 Al and 1 Ta; C to 1 Al; O to 1 Al"}}, "at_the_top": {"bonds_to_the_slab_Å": {"Al1–Al(s)": [2.72, 2.9, 3.04, 3.17], "Al1–Ta(s)": [2.79], "C2–Al(s)": [2.16], "O32–Al(s)": [1.9]}, "own_bonds_Å": {"Al1–C2": 2.45, "C2–C5": 1.55, "C5–C7": 1.53, "C5–C11": 1.53, "Al1–C15": 2.0, "C15–C18": 1.54, "C18–C20": 1.53, "C18–C24": 1.53, "Al1–O32": 1.89, "C28–O32": 1.44}, "bader_charge_e": -0.88, "bader_charges_e": {"Al1": 1.64, "C2": -0.8, "C5": 0.09, "C7": 0.01, "C11": 0.03, "C15": -0.64, "C18": 0.07, "C20": 0.02, "C24": 0.01, "C28": 0.47, "O32": -1.46}, "work_function_eV": {"clean": 4.01, "with_it": 3.66}, "d_band_centre_of_the_bonded_atoms_when_clean_eV": 0.47, "largest_move_of_a_slab_atom_Å": 0.22, "wavenumbers_cm-1": "33i 44 56 65 76 79 85 101 114 121 145 148 152 170 189 202 218 244 249 257 280 300 343 373 377 390 400 417 463 489 585 620 641 795 805 892 900 919 930 939 942 984 992 1003 1045 1054 1130 1144 1146 1153 1159 1163 1183 1195 1289 1300 1303 1311 1341 1344 1361 1362 1376 1387 1418 1423 1429 1434 1435 1438 1444 1445 1446 1450 1453 2797 2840 2868 2900 2902 2908 2917 2919 2925 2929 2940 2962 2964 2982 2984 2990 2990 2991 2996 3002 3017", "structure_Å": "Al1 0.00 0.00 1.55; C2 2.13 0.89 2.37; H3 1.53 1.74 2.76; H4 3.13 1.36 2.20; C5 2.36 -0.13 3.51; H6 1.39 -0.57 3.80; C7 3.28 -1.28 3.10; H8 3.42 -1.99 3.93; H9 4.28 -0.89 2.83; H10 2.89 -1.83 2.24; C11 2.90 0.58 4.76; H12 2.22 1.38 5.08; H13 3.88 1.03 4.54; H14 3.03 -0.12 5.60; C15 -0.94 0.99 3.01; H16 -0.63 2.05 2.90; H17 -0.55 0.69 4.00; C18 -2.48 0.95 3.05; H19 -2.85 1.16 2.02; C20 -3.05 2.05 3.95; H21 -2.72 3.04 3.62; H22 -4.16 2.04 3.95; H23 -2.72 1.91 5.00; C24 -3.00 -0.42 3.47; H25 -2.65 -0.67 4.49; H26 -4.10 -0.45 3.49; H27 -2.67 -1.22 2.79; C28 -0.09 -2.64 3.09; H29 0.91 -3.06 3.29; H30 -0.41 -2.01 3.94; H31 -0.81 -3.47 2.97; O32 -0.07 -1.85 1.89; Ta(s) -0.21 0.04 -1.23; Al(s) -0.38 -2.50 0.13; Al(s) 0.03 2.58 -0.07; Al(s) -2.60 -0.78 -0.09; Al(s) 2.23 0.83 0.22"}}, "notes": ["Whatever has over nine atoms other than H is in a wider cell than the rest. Each energy is taken against its own cell's clean slab.", "No barrier was sought between the gas and its adsorbed state.", "In rev-vdW-DF2, r²SCAN+rVV10, optB88-vdW the top lies below the reactants or the products, so the barrier is only the rise to the higher of those."], "doubts": ["Some of these results are doubtful; see the notes after them."], "notes_on_the_results": {"doubts": ["Al(CH3CH(CH2)CH3)2(CH3O)* is 0.13 eV higher in rev-vdW-DF2 in the lowest pose found with no bond past the usual limit."]}, "run_times": ["a search for a fragment's poses with the learned potential PET-MAD (144 atoms): 1,232 s on 16 vCPUs (AMD EPYC).", "a search for a step's saddles with the learned potential PET-MAD, 2 runs (144 atoms): 1,563 to 2,148 s each on 16 vCPUs (AMD EPYC, Intel Xeon).", "rev-vdW-DF2 search for a saddle and its ends in our DFT code, with the learned potential PET-MAD choosing the steps, 4 runs (144 atoms): 581 to 7,931 s each on 16 vCPUs (AMD EPYC, Intel Xeon).", "rev-vdW-DF2 relaxation of a slab in our DFT code (112 atoms): 74 s on 16 vCPUs (AMD EPYC).", "rev-vdW-DF2 single point on a slab in our DFT code, with a search for lower electronic states, 3 runs (112 to 144 atoms): 42 to 577 s each on 16 vCPUs (AMD EPYC).", "r²SCAN+rVV10 single point on a slab in our DFT code, with a search for lower electronic states, 2 runs (112 to 144 atoms): 257 to 389 s each on 16 vCPUs (AMD EPYC).", "optB88-vdW single point on a slab in our DFT code, with a search for lower electronic states, 2 runs (112 to 144 atoms): 103 to 109 s each on 16 vCPUs (AMD EPYC).", "RPBE single point on a slab in our DFT code, with a search for lower electronic states, 2 runs (112 to 144 atoms): 89 to 108 s each on 16 vCPUs (Intel Xeon).", "searches for saddles and their ends with a learned potential, and not DFT (144 atoms): 36 s on one shared H100.", "rev-vdW-DF2 force constants of an adsorbate by finite differences in our DFT code, 6 runs (144 atoms): 814 to 3,220 s each on 16 vCPUs (AMD EPYC, Intel Xeon)."]}